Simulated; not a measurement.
{"formula": "Ta2CN", "space_group": "P4/mmm", "property": "electron–phonon coupling and superconductivity", "method": {"name": "An attempt at harmonic phonons and their coupling to the electrons by linear response in PBEsol, with spin–orbit coupling", "program": "dft", "known_error": "In our tests on 11 heavy superconductors it gave 0.4 to 3.4 times the measured transition temperatures, and typically 0.8 times."}, "notes": ["The second relaxation has no spin–orbit coupling.", "It's in PBEsol since the DFT code's linear response in r²SCAN doesn't take spin–orbit coupling."], "structure": {"cell": {"a": 3.129, "c": 4.434}, "sites": [["Ta", "1a", 0, 0, 0], ["Ta", "1d", 0.5, 0.5, 0.5], ["C", "1b", 0, 0, 0.5], ["N", "1c", 0.5, 0.5, 0]], "relaxed_in": "r²SCAN", "starting_structure": "an ordered model of a disordered alloy, made by putting other elements into a structure from the Materials Project or the Crystallography Open Database and relaxing it with the learned potential PET-OMat"}, "values": {"electron_phonon_coupling_lambda": null, "superconducting_temperature_K": null}, "ground_state": {"method": "r²SCAN", "program": "dft", "energy_above_hull_meV_per_atom": 178, "magnetic_order": "none"}, "notes_on_the_results": {"notes": ["No value is given. In PBEsol it has an imaginary harmonic phonon, of 5.6i meV at q = (0.5, 0.25, 0.25) in the reciprocal axes of the cell that is given. The crystal may distort, or be held by its atoms' own motion, or the functional may be wrong. In that phonon, Ta has 64% of the atoms' mean square displacement and N 34%. That displacement is 100% in the plane of a and b. Of the mean square motion between Ta and its nearest neighbours (N and C), 10% is along the bonds and the rest across them. The run stops at the first phonon past about 2.5i meV, so any that it hadn't reached may be more strongly imaginary. For the linear response, the crystal was first relaxed again in PBEsol, where its volume is 1.4% smaller.", "The remaining notes are on the crystal's structure and ground state.", "Another structure of this formula, one from the Materials Project in space group I4_1/amd, lies 20 meV per atom below the crystal."]}, "run_times": {"this_property": ["PBEsol single point (4 atoms, 192 k-points): 3 s on 4 vCPUs (AMD EPYC).", "PBEsol relaxation, 2 runs (4 atoms, 5 steps): 3 s (864 k-points) and 15 s (4,840 k-points) on 4 vCPUs (AMD EPYC).", "PBEsol+SOC DFPT electron–phonon coupling with its ground state, Boltzmann resistivity and Eliashberg equations, stopped early after an imaginary phonon (4 atoms, 864 k-points, 32-point q-mesh): 7.8 min on 60 vCPUs (Intel Xeon).", "Together these used 7.8 vCPU-hours."]}}